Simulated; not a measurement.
{"material": "amorphous SiO₂/largely crystalline HfO₂ with an oxide layer of 75% Al and 25% Po", "family": "dipole layers between amorphous silica and largely crystalline hafnia", "design": {"dopant": "Po", "codopant": "Al", "share": 75}, "added_cations_1e14_per_cm2": {"Al": 5.44, "Po": 1.81}, "method": "Learned potentials made this structure. NEP89 quenched the two films, and PET-MAD relaxed them, and then, with every mass set to 25 u, melted the middle of the stack at 5000 K, held it at 3200 K for 4.5 ps, cooled it to 1400 K in 9 ps and then to 100 K, and relaxed it. r²SCAN at 500 eV (PAW, Γ point, dipole correction) then relaxed it for up to 12 steps, towards 0.12 eV/Å. Atoms tagged 0 stayed where the potentials put them, and those tagged 2 moved as one body. The undoped stacks' and crystalline oxides' values were calculated beforehand in the DFT code, with the same PAW files. A threshold shift is the vacuum step of a blank, which is the same stack with a layer of HfO₂, less this stack's.", "check_against_measurements": "This method missed its check: for six elements, differences between mean shifts were 0.32 V off, where 0.25 was allowed and predicting no change gives 0.44. That supports a large change's direction, and not its size. The other quantities are unchecked. Measured with Al alone, in other stacks: +40 mV for each 10¹⁴/cm² (Suarez-Segovia et al., IEEE Electron Device Letters), and +0.12 V for 0.56 nm of its oxide (Zheng et al., IEEE Transactions on Electron Devices, 2022). No measured shift was compared for Po.", "limits": "There is no silicon channel, gate metal or fixed charge, and the layer was put at the interface by hand. The potentials have no explicit long-range electrostatics. PET-MAD's energies favour large dipoles more than r²SCAN's do, so it probably exaggerates differences between layers. The slab's free faces can set its gap. The melt's height is fixed by an assumed volume for each oxide, which the added thickness mostly repeats.", "note": "This is one small glass. Its step scatters from glass to glass by 0.6 to 1.2 V, depending on the layer, so only the mean of many is a prediction. A state's shares are as the DFT code divides it among the atoms, and another division would give other shares.", "zero_of_the_shifts": "The blank only adds HfO₂ to HfO₂, which should shift nothing, yet its vacuum step lies 0.26 ± 0.05 V from that of the stack with no layer, for an unknown cause. So the zero of these shifts is unsure by about that much, and those from the blank were mostly more negative than the measured ones.", "threshold_shift_of_all_cells_V": {"mean": -0.368, "standard_error": 0.079, "cells": 126, "mean_from_the_stack_with_no_layer": -0.106}, "r2SCAN": {"vacuum_step_hafnia_less_silica_eV": -2.234, "slab_gap_eV": 2.884, "highest_filled_state_shares": {"Si": 0.03, "O": 0.96, "Hf": 0.0, "Al": 0.01, "Po": 0.0}, "lowest_empty_state_shares": {"Si": 0.01, "O": 0.45, "Hf": 0.02, "Al": 0.02, "Po": 0.51}, "threshold_shift_V": 0.369, "largest_force_left_eV_per_angstrom": 0.489, "dopants": {"Al": {"effective_coordination_number": 3.87, "oxygen_bond_angstrom": 1.774, "share_of_its_oxygens_on_Si": 0.56, "share_of_its_oxygens_on_Hf": 0.33}, "Po": {"effective_coordination_number": 2.89, "oxygen_bond_angstrom": 2.017, "share_of_its_oxygens_on_Si": 0.2, "share_of_its_oxygens_on_Hf": 0.8}}, "Si_O_Si_bridges": 39, "oxygens_on_one_Si": 18, "O_O_bonds": 0}, "structure_from_the_learned_potentials": {"cell_angstrom": [10.5, 10.5, 29.0], "elements": "Si O O O O Si O Si O O O O O O O O Si O O O O Si Si O Si Si Si Si O O O O O O O O O Si O O O Si Si O O O Si O Si Si Si Si O O Si O O O O O O O Si Si O O Si Si O Si O O O O O O O Hf O O O O O O Hf Hf Hf Hf Hf Hf Hf O O Hf Hf Hf Hf Hf Hf Hf Hf Hf Hf O O O O O Hf O O O Hf O O Hf O O O O O O O O O O O O O Hf O O Hf O O O O O Hf O O O O O O O Al O O O Al O O O O Al Po O Po Al O O Al O Al", "tags": "000001100110010111111111100010001000000110111110011101001001010011111110221112121112121112222121111112212212211121221112221222122211222211122112111111111111111111111", "positions_angstrom": [[9.438, 1.567, 7.497], [3.667, 6.087, 7.656], [10.252, 8.343, 5.876], [7.912, 2.169, 7.649], [0.241, 3.894, 8.778], [0.848, 9.335, 11.092], [3.157, 3.845, 11.46], [0.986, 3.529, 7.404], [6.335, 0.138, 7.411], [5.414, 3.37, 14.058], [2.551, 10.128, 14.76], [3.45, 8.221, 9.179], [4.907, 9.695, 5.519], [9.08, 2.247, 11.033], [9.073, 8.654, 8.375], [3.067, 6.511, 12.167], [2.257, 5.22, 11.67], [6.357, 1.308, 11.86], [1.38, 5.574, 10.337], [3.912, 1.295, 10.848], [1.674, 9.008, 12.43], [6.116, 8.255, 10.616], [3.423, 0.968, 14.304], [9.029, 6.934, 15.872], [10.404, 5.097, 9.837], [6.342, 1.71, 7.766], [2.511, 9.424, 8.589], [1.383, 8.343, 6.08], [2.62, 1.722, 13.088], [2.467, 2.821, 7.527], [5.47, 8.047, 7.46], [5.261, 2.635, 6.95], [7.468, 3.906, 12.527], [9.355, 0.16, 6.716], [1.267, 4.969, 6.73], [10.402, 2.577, 6.641], [9.43, 6.233, 9.116], [3.481, 10.419, 5.931], [10.253, 1.352, 8.891], [1.754, 9.978, 9.886], [5.532, 6.978, 9.714], [2.72, 5.62, 6.41], [6.948, 4.854, 16.728], [9.595, 4.685, 11.19], [5.93, 1.805, 9.318], [5.752, 9.802, 10.148], [1.474, 5.438, 14.337], [7.583, 8.795, 6.131], [6.082, 9.27, 6.596], [2.79, 2.253, 11.513], [5.508, 0.882, 10.581], [9.117, 7.733, 9.681], [2.229, 6.995, 5.646], [10.327, 0.076, 11.371], [9.071, 9.065, 6.787], [2.196, 9.582, 5.361], [0.673, 4.512, 15.375], [1.453, 8.596, 7.686], [3.56, 4.339, 5.743], [7.757, 7.986, 10.542], [3.37, 10.364, 7.571], [10.392, 8.106, 10.636], [4.518, 7.212, 8.468], [3.714, 2.834, 6.43], [0.896, 3.257, 17.888], [4.022, 8.092, 14.451], [0.01, 4.009, 16.741], [8.96, 3.474, 12.082], [1.241, 7.043, 14.301], [10.378, 1.467, 10.5], [1.203, 4.822, 12.867], [3.457, 1.497, 5.5], [0.266, 9.746, 21.613], [3.77, 1.972, 21.821], [0.738, 0.878, 16.393], [9.393, 2.931, 16.411], [5.883, 0.501, 19.63], [7.269, 0.499, 23.201], [5.777, 3.235, 20.03], [7.265, 9.745, 21.614], [10.252, 5.365, 17.616], [0.17, 8.547, 18.072], [3.382, 10.255, 17.491], [5.517, 6.906, 23.632], [7.278, 4.964, 19.574], [3.768, 0.498, 23.2], [7.295, 1.951, 19.109], [7.202, 9.465, 19.388], [4.086, 3.929, 15.603], [2.017, 8.337, 22.097], [9.018, 3.09, 22.117], [9.016, 4.464, 23.586], [2.019, 1.649, 23.637], [9.211, 7.225, 17.983], [5.518, 8.336, 22.097], [2.34, 1.693, 17.562], [0.522, 4.67, 19.492], [3.842, 3.921, 19.444], [7.3, 10.148, 16.02], [3.686, 7.15, 19.149], [3.811, 10.377, 19.479], [7.267, 5.756, 23.211], [3.767, 5.756, 23.211], [5.314, 8.505, 19.824], [9.017, 6.905, 23.632], [5.516, 9.71, 23.564], [5.12, 5.626, 19.39], [2.015, 4.464, 23.586], [5.518, 3.088, 22.118], [3.778, 1.83, 19.024], [7.246, 1.018, 17.405], [1.964, 3.32, 20.116], [0.267, 5.755, 23.21], [3.03, 5.211, 14.705], [3.765, 4.496, 21.632], [0.268, 0.499, 23.2], [9.114, 5.883, 19.686], [3.661, 7.603, 17.316], [8.754, 0.46, 19.491], [0.266, 4.497, 21.63], [5.517, 4.464, 23.585], [7.268, 4.498, 21.631], [2.395, 8.594, 19.94], [0.268, 1.974, 21.821], [9.02, 9.709, 23.565], [2.016, 6.905, 23.63], [5.483, 5.164, 16.185], [3.768, 7.22, 21.815], [0.266, 7.219, 21.813], [9.018, 8.335, 22.097], [7.848, 8.824, 17.583], [8.702, 3.31, 19.916], [2.019, 3.088, 22.117], [9.018, 1.648, 23.639], [7.267, 7.219, 21.814], [7.269, 1.974, 21.823], [5.54, 9.523, 16.199], [7.418, 6.055, 17.715], [0.056, 9.902, 19.467], [5.52, 1.649, 23.639], [2.018, 9.711, 23.565], [2.26, 5.68, 19.329], [8.893, 8.426, 19.98], [3.763, 9.744, 21.612], [5.539, 8.167, 12.083], [7.65, 4.37, 15.29], [6.616, 4.688, 13.807], [7.489, 1.449, 14.659], [1.312, 2.144, 10.858], [6.692, 6.419, 13.838], [3.898, 8.954, 16.219], [9.469, 9.522, 14.984], [1.583, 0.603, 19.168], [3.26, 1.985, 15.591], [7.132, 8.819, 14.308], [5.662, 7.901, 13.756], [0.496, 0.324, 14.522], [9.593, 2.977, 13.512], [8.788, 7.609, 14.078], [8.557, 2.836, 14.924], [4.917, 0.615, 14.0], [7.012, 3.688, 17.879], [2.605, 7.761, 13.328], [3.422, 3.699, 17.475], [6.148, 1.754, 13.499]]}, "structure_after_r2SCAN": {"cell_angstrom": [10.5, 10.5, 29.0], "elements": "Si O O O O Si O Si O O O O O O O O Si O O O O Si Si O Si Si Si Si O O O O O O O O O Si O O O Si Si O O O Si O Si Si Si Si O O Si O O O O O O O Si Si O O Si Si O Si O O O O O O O Hf O O O O O O Hf Hf Hf Hf Hf Hf Hf O O Hf Hf Hf Hf Hf Hf Hf Hf Hf Hf O O O O O Hf O O O Hf O O Hf O O O O O O O O O O O O O Hf O O Hf O O O O O Hf O O O O O O O Al O O O Al O O O O Al Po O Po Al O O Al O Al", "tags": "000001100110010111111111100010001000000110111110011101001001010011111110221112121112121112222121111112212212211121221112221222122211222211122112111111111111111111111", "positions_angstrom": [[9.438, 1.567, 7.497], [3.667, 6.087, 7.656], [10.252, 8.343, 5.876], [7.912, 2.169, 7.649], [0.241, 3.894, 8.778], [0.858, 9.31, 11.072], [3.255, 3.8, 11.209], [0.986, 3.529, 7.404], [6.335, 0.138, 7.411], [5.481, 3.14, 14.068], [2.26, 10.111, 14.484], [3.45, 8.221, 9.179], [4.907, 9.695, 5.519], [9.069, 2.236, 10.953], [9.073, 8.654, 8.375], [3.172, 6.396, 12.103], [2.356, 5.144, 11.538], [6.256, 1.168, 11.862], [1.401, 5.59, 10.293], [3.876, 1.189, 10.704], [1.75, 8.824, 12.286], [6.108, 8.195, 10.616], [3.307, 0.848, 14.17], [9.136, 6.674, 15.716], [10.42, 5.11, 9.81], [6.342, 1.71, 7.766], [2.511, 9.424, 8.589], [1.383, 8.343, 6.08], [2.773, 1.795, 12.97], [2.467, 2.821, 7.527], [5.47, 8.047, 7.46], [5.261, 2.635, 6.95], [7.433, 3.908, 12.402], [9.355, 0.16, 6.716], [1.267, 4.969, 6.73], [10.402, 2.577, 6.641], [9.43, 6.233, 9.116], [3.481, 10.419, 5.931], [10.253, 1.352, 8.891], [1.719, 9.986, 9.855], [5.516, 6.933, 9.713], [2.72, 5.62, 6.41], [7.053, 4.574, 16.683], [9.619, 4.709, 11.169], [5.956, 1.773, 9.326], [5.741, 9.724, 10.109], [1.701, 5.253, 14.22], [7.583, 8.795, 6.131], [6.082, 9.27, 6.596], [2.835, 2.23, 11.375], [5.477, 0.798, 10.522], [9.099, 7.726, 9.671], [2.229, 6.995, 5.646], [10.383, 0.08, 11.423], [9.071, 9.065, 6.787], [2.196, 9.582, 5.361], [1.067, 4.215, 15.296], [1.453, 8.596, 7.686], [3.56, 4.339, 5.743], [7.743, 7.931, 10.543], [3.37, 10.364, 7.571], [10.338, 8.121, 10.648], [4.518, 7.212, 8.468], [3.714, 2.834, 6.43], [1.008, 2.882, 17.736], [4.034, 8.007, 14.41], [0.225, 3.66, 16.535], [8.926, 3.478, 11.97], [1.348, 6.832, 14.219], [10.393, 1.442, 10.497], [1.385, 4.632, 12.767], [3.457, 1.497, 5.5], [0.482, 9.287, 21.47], [3.987, 1.513, 21.678], [0.816, 0.291, 16.776], [9.717, 2.514, 16.016], [6.129, 0.054, 19.412], [7.486, 0.041, 23.058], [6.019, 2.786, 19.883], [7.481, 9.287, 21.471], [10.343, 4.961, 17.425], [0.408, 8.104, 17.955], [3.571, 9.88, 17.331], [5.733, 6.448, 23.489], [7.519, 4.565, 19.482], [3.985, 0.039, 23.057], [7.519, 1.536, 18.929], [7.391, 8.998, 19.306], [4.093, 3.679, 15.532], [2.234, 7.878, 21.954], [9.234, 2.631, 21.974], [9.232, 4.005, 23.443], [2.235, 1.191, 23.494], [9.402, 6.854, 17.822], [5.734, 7.878, 21.954], [2.497, 1.36, 17.595], [0.69, 4.256, 19.352], [4.077, 3.482, 19.353], [7.507, 9.803, 15.913], [3.894, 6.687, 19.074], [3.988, 9.935, 19.354], [7.483, 5.297, 23.068], [3.983, 5.298, 23.068], [5.549, 8.036, 19.725], [9.233, 6.447, 23.489], [5.732, 9.252, 23.421], [5.343, 5.177, 19.318], [2.232, 4.005, 23.443], [5.735, 2.63, 21.975], [4.036, 1.404, 18.907], [7.442, 0.794, 17.143], [2.159, 2.863, 19.939], [0.483, 5.297, 23.067], [3.279, 5.105, 14.574], [3.982, 4.038, 21.489], [0.485, 0.041, 23.057], [9.35, 5.48, 19.558], [3.92, 7.156, 17.25], [8.95, 0.048, 19.304], [0.483, 4.039, 21.488], [5.733, 4.006, 23.442], [7.484, 4.04, 21.488], [2.632, 8.138, 19.811], [0.484, 1.516, 21.678], [9.237, 9.25, 23.422], [2.232, 6.447, 23.487], [5.543, 4.777, 16.242], [3.984, 6.761, 21.672], [0.483, 6.761, 21.67], [9.234, 7.876, 21.954], [8.079, 8.528, 17.465], [8.935, 2.886, 19.786], [2.236, 2.63, 21.974], [9.235, 1.19, 23.496], [7.483, 6.76, 21.671], [7.486, 1.515, 21.68], [5.796, 9.028, 16.073], [7.532, 5.783, 17.663], [0.254, 9.511, 19.284], [5.737, 1.19, 23.496], [2.235, 9.252, 23.422], [2.419, 5.268, 19.232], [9.131, 8.017, 19.835], [3.979, 9.286, 21.469], [5.542, 8.106, 12.092], [7.733, 4.149, 15.227], [6.612, 4.538, 13.768], [7.575, 1.213, 14.491], [1.318, 2.149, 10.822], [6.668, 6.267, 13.894], [4.144, 8.536, 16.229], [9.606, 9.283, 14.964], [1.904, 0.145, 19.236], [3.081, 1.787, 15.518], [7.324, 8.689, 14.069], [5.733, 7.799, 13.754], [0.407, 0.359, 14.875], [9.6, 3.012, 13.372], [8.919, 7.417, 13.956], [8.58, 2.644, 14.72], [4.823, 0.415, 14.09], [7.317, 3.376, 17.765], [2.657, 7.654, 13.227], [3.543, 3.336, 17.434], [6.1, 1.481, 13.517]]}, "run_times": ["melt and quench of 2 cells with the learned potential PET-MAD, 64 runs (165 atoms): 3,810 to 7,407 s each on 4 vCPUs (AMD EPYC).", "r²SCAN relaxation, 127 runs (165 atoms): 298 to 1,766 s each on 16 vCPUs (AMD EPYC, Intel Xeon).", "HSE06 single point, 4 runs (165 atoms): 636 to 881 s each on 16 vCPUs (AMD EPYC, Intel Xeon)."]}